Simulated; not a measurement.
{"formula": "AgZn2AlSe4", "space_group": "I-42m", "property": "lattice thermal conductivity", "of": {"temperature_K": 300}, "method": {"name": "the phonons' Boltzmann equation with three-phonon, four-phonon and isotope scattering, and wave-like tunnelling between branches, on forces from r²SCAN", "program": "The DFT code, phono3py 4.13 and FourPhonon 1.3, with our own scripts for the force constants", "known_error": "In our test of r²SCAN near 300 K on 44 crystals that are bonded in three dimensions, it lay typically 13% above single crystals' measured values and 50% above polycrystals', and one in ten was off by a factor of 2."}, "notes": ["The crystal is taken as perfectly ordered, and any mixing of its elements on one kind of site, as in a solid solution, would usually lower the conductivity, and greatly if their masses differ widely.", "The conductivity is a mean over directions, for the perfect lattice as it is at 0 K, whether or not that survives to this temperature.", "The force constants were fitted to the forces in 140 randomly displaced supercells, with Born charges found by perturbation theory with r²SCAN.", "The strongest bonds set the cubic forces' share, which says little of a loosely held atom.", "The carriers' medians are weighted by the heat that each mode carries, and that of the free path needn't be the product of the other two. These medians follow whichever modes still carry the heat, so more scattering can raise them.", "Branches are counted from the lowest at each wavevector.", "The phonons' mesh has 1,210 wavevectors, and a listed mode's share of the heat is that of all its equivalent wavevectors together. The modes nearest Γ also stand for the longer waves that the mesh misses, so their shares, and those of the lowest frequencies, depend on the mesh. The four-phonon rates are sampled at random, so the lifetime and share of a mode that is scattered mostly that way can be far off.", "Tunnelling between branches is in the conductivity, and is left out of the shares of the heat and of the medians.", "The grains' walls are taken to scatter every phonon. The values by axis within one grain have the bulk crystal's tunnelling.", "Wavevectors q are in the reciprocal axes of the conventional cell.", "The remaining notes are on the crystal's structure and ground state.", "r²SCAN puts Cu's and Ag's filled d levels too high, so such a compound's gap is typically 0.6 to 1.1 eV too narrow, and can close."], "caution": "Some of these results are doubtful; see the notes after them.", "values": {"conductivity_W_per_m_K": 3.1, "conductivity_by_axis_W_per_m_K": {"a": 3.3, "b": 3.3, "c": 2.8}, "isotopically_pure_conductivity_W_per_m_K": 3.2, "conductivity_in_100_nm_grains_W_per_m_K": 1.8, "conductivity_by_axis_within_one_100_nm_grain_W_per_m_K": {"a": 1.9, "b": 1.9, "c": 1.5}, "frequency_below_which_heat_is_carried_in_100_nm_grains_cm-1": {"50%": 54, "90%": 113}, "percent_of_heat_by_the_lowest_three_branches_in_100_nm_grains": 46, "lattice_thermal_diffusivity_mm2_per_s": 1.9, "isochoric_heat_capacity_MJ_per_m3_K": 1.64, "heat_carriers": {"median_free_path_nm": 78, "median_speed_km_per_s": 1.9, "median_lifetime_ps": 30, "percent_of_heat_capacity_that_carries_half_the_heat": 0.39}, "frequency_below_which_heat_is_carried_cm-1": {"50%": 27, "90%": 89}, "percent_of_heat_by_frequency_cm-1": {"0 to 20": 29, "20 to 40": 35, "40 to 60": 11, "60 to 80": 11, "80 to 100": 6, "100 to 120": 3, "over 120": 5}, "percent_of_heat_by_branch": {"1": 31, "2": 21, "3": 16, "4": 7, "5": 7, "6": 3, "7 to 24": 16}, "modes_that_carry_the_most_heat": [{"branch": 1, "at": "q = (1/11, 0, 0)", "equivalent_wavevectors": 4, "frequency_cm-1": 12, "speed_km_per_s": 2.3, "lifetime_ps": 310, "percent_of_heat": 6.8}, {"branch": 2, "at": "q = (1/11, 0, 0)", "equivalent_wavevectors": 4, "frequency_cm-1": 13, "speed_km_per_s": 2.3, "lifetime_ps": 240, "percent_of_heat": 5.3}, {"branch": 3, "at": "q = (1/11, 0, 0)", "equivalent_wavevectors": 4, "frequency_cm-1": 21, "speed_km_per_s": 4.0, "lifetime_ps": 81, "percent_of_heat": 5.3}, {"branch": 1, "at": "q = (1/11, 0, 1/5)", "equivalent_wavevectors": 8, "frequency_cm-1": 13, "speed_km_per_s": 1.6, "lifetime_ps": 220, "percent_of_heat": 4.7}, {"branch": 3, "at": "q = (0, 0, 1/5)", "equivalent_wavevectors": 2, "frequency_cm-1": 23, "speed_km_per_s": 3.8, "lifetime_ps": 110, "percent_of_heat": 3.8}, {"branch": 3, "at": "q = (1/11, 0, 1/5)", "equivalent_wavevectors": 8, "frequency_cm-1": 33, "speed_km_per_s": 3.7, "lifetime_ps": 24, "percent_of_heat": 2.5}, {"branch": 1, "at": "q = (1/11, 1/11, 1/5)", "equivalent_wavevectors": 8, "frequency_cm-1": 17, "speed_km_per_s": 1.7, "lifetime_ps": 120, "percent_of_heat": 2.4}, {"branch": 1, "at": "q = (1/11, 1/11, 0)", "equivalent_wavevectors": 4, "frequency_cm-1": 13, "speed_km_per_s": 1.7, "lifetime_ps": 210, "percent_of_heat": 2.2}], "heat_capacity_weighted_anharmonic_linewidth_percent_of_frequency": 2.0, "cubic_forces_at_classical_thermal_displacements_percent_of_harmonic": 21, "four_phonon_percent_of_heat_carrying_phonons_scattering": 21, "tunnelling_percent_of_conductivity": 3}, "structure": {"cell": {"a": 5.813, "c": 11.202}, "sites": [["Ag", "2a", 0, 0, 0], ["Zn", "4d", 0, 0.5, 0.25], ["Al", "2b", 0, 0, 0.5], ["Se", "8i", 0.2328, 0.2328, 0.3714]], "relaxed_in": "r²SCAN", "starting_structure": "a calculated one, made by putting other elements into a structure from the Materials Project or the Crystallography Open Database and relaxing it with the learned potential PET-OMat"}, "ground_state": {"method": "r²SCAN", "program": "dft", "energy_above_hull_meV_per_atom": 10, "magnetic_order": "none"}, "notes_on_the_results": {"notes": ["The conductivity would be 29% higher without four-phonon scattering, and 1% lower in the relaxation-time approximation.", "Our own correction for the longest sound waves, which phono3py's mesh samples poorly, gives 16% of the conductivity.", "Tunnelling isn't calculated again for the mean values without four-phonon scattering, with one isotope of each element and in grains, but is held at 0.10 W/(m K).", "By the fitted force constants, the lowest optical mode at Γ is 46 cm⁻¹, moving the atoms mostly perpendicular to c, with 45% of its kinetic energy on Ag, 32% on Se and 23% on Zn; and the lowest mode of the waves that double the cell, at q = (1/2, 1/2, 0), is 39 cm⁻¹, moving the atoms mostly perpendicular to c, with 62% of its kinetic energy on Ag and 34% on Se. Under 40 cm⁻¹ the fit can be off by tens of cm⁻¹, and can hide a weak instability.", "A separate calculation of its harmonic spectrum, by frozen waves, found no imaginary mode at its own wavevectors."]}, "run_times": {"this_property": ["Drawing of randomly displaced supercells: 2 s on 4 vCPUs (AMD EPYC).", "r²SCAN single point, 80 runs: from 10 s (32 atoms, 12 k-points) to 34 s (40 atoms, 12 k-points) on 16 vCPUs, summing to 21 min.", "r²SCAN single point, 64 runs: from 17 s (24 atoms, 9 k-points) to 44 s (40 atoms, 6 k-points) on 4 vCPUs (AMD EPYC), summing to 31 min.", "r²SCAN DFPT permittivity and Born charges with their ground state (8 atoms, 75 k-points, 7×7×7 k-mesh for the density and further k-points of its own for the field's response): 2.0 min on 4 vCPUs (AMD EPYC).", "phono3py and FourPhonon, phonon Boltzmann transport with three-phonon scattering and randomly sampled four-phonon processes, after a fit of force constants to given forces (8 atoms, 1,210 three-phonon q-points): 2.9 min on 16 vCPUs (AMD EPYC).", "Together these used 8.5 vCPU-hours."]}}